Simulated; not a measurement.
{"formula": "CaAu2Ga2", "space_group": "P4/nmm", "property": "orbital make-up of the electronic states", "method": {"name": "r²SCAN, with Löwdin's projections of the states", "program": "our DFT code", "known_error": "In our tests on 61 crystals, our DFT code and VASP agreed within 0.05 eV on a centre and 1 point on a share nine times in ten, but another choice of orbitals often changes a share by 10 to 60% of itself, and typically moves a centre by 0.1 eV, or by 0.3 for an early metal's d and 0.7 for a metal's p."}, "notes": ["Our DFT code projects the states on free atoms' orbitals, made orthogonal by Löwdin's method, and our own script averages over energy, so counts and shares are approximate.", "A shell's centre is the mean energy of the middle 80% of its filled states, over all its element's atoms, and its marks are the means around their 10% and 90% points. Its count includes its share of the bonds, so a formally empty shell has one too.", "Energies are from the Fermi level, and states are counted down to −12 eV, or −17 for Ga 4s and Ga 4p. A shell may have gaps between its marks, so its centre is a mean and needn't be a level. Weight in a distant band can pull a mark far out, and the centre too.", "Densities of states are of both spins, and are converged to about 5%, except beside narrow peaks and in dips. Those at the Fermi level are averaged over about 0.1 eV, so beside a steep edge they take in its tail.", "The rest of the states lies in shells that aren't named, such as most elements' outer s, or in no orbital, as between the atoms. Most metals' empty p shells aren't projected on, so their neighbours' counts and shares take in part of that weight.", "The empty d shell of Ca is projected on for the shares, and not for the counts.", "The d shell of Ca is wide enough to take in part of the neighbours' states, so its weight at the Fermi level can be too high.", "These states are calculated without spin–orbit coupling, which would split Au 5d."], "structure": {"origin_choice": 2, "cell": {"a": 4.36, "c": 10.658}, "sites": [["Ca", "2c", 0.25, 0.25, 0.2498], ["Au", "2a", 0.75, 0.25, 0], ["Au", "2c", 0.25, 0.25, 0.6341], ["Ga", "2b", 0.75, 0.25, 0.5], ["Ga", "2c", 0.25, 0.25, 0.8694]], "relaxed_in": "r²SCAN", "starting_structure": "a calculated one from the Alexandria database"}, "values": {"filled_shells": {"Au 5d": {"electrons_per_atom": 9.6, "centre_eV": -5.22, "lower_mark_eV": -6.4, "upper_mark_eV": -3.8}, "Ga 4s": {"electrons_per_atom": 1.4, "centre_eV": -6.53, "lower_mark_eV": -9.4, "upper_mark_eV": -1.5}, "Ga 4p": {"electrons_per_atom": 2.6, "centre_eV": -3.22, "lower_mark_eV": -7.0, "upper_mark_eV": -0.4}}, "states_at_the_fermi_level_per_eV_per_atom": 0.36, "mean_states_per_eV_per_atom_in_ranges_from_the_fermi_level": {"−1.5 to 0 eV": 0.39, "−0.3 to 0 eV": 0.39, "0 to 0.3 eV": 0.36, "0 to 1.5 eV": 0.34}, "shares_at_the_fermi_level_percent": {"Ga 4p": 53, "Ca 3d": 21, "Au 5d": 10, "Ga 4s": 5, "the rest": 11}, "states_at_the_fermi_level_per_eV_per_atom_of_its_element": {"Ca 3d": 0.38, "Au 5d": 0.095, "Ga 4s": 0.044, "Ga 4p": 0.48}}, "ground_state": {"method": "r²SCAN", "program": "our DFT code", "energy_above_hull_meV_per_atom": 0, "magnetic_order": "none"}, "notes_on_the_results": {"notes": ["Within 1.5 eV of the Fermi level the density of states, per eV and atom and averaged over about 0.1 eV, is highest (0.48) at −0.45 eV. Within 1.5 eV of the Fermi level it is lowest (0.28) at +1.30 eV."]}, "run_times": {"this_property": ["Our DFT code, r²SCAN single point with density of states, 2 runs (10 atoms, 256 k-points, 1,575-point k-mesh for the density of states): 17 to 19 s each on 16 vCPUs (AMD EPYC).", "Of these, the runs added for the analysis of the shells (methods run: r²SCAN) used 4.5 vCPU-minutes.", "Of these, the runs added for the analysis of the Fermi level (methods run: r²SCAN) used 5.1 vCPU-minutes.", "A calculation may also rest on runs that weren't added for it."]}}